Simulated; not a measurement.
{"formula": "La6RhBr10", "space_group": "P-1", "property": "band gap", "method": {"name": "HSE06, without phonons or spin–orbit coupling", "program": "dft", "known_error": "We have no test on such magnets, and in our tests on 44 magnetic insulators of 3d metals HSE06 missed the measured gap by 0.7 eV on average."}, "notes": ["Whether the gap is direct is judged in the zone of the magnetic cell, which is twice as large as the crystal's primitive cell and folds its bands.", "In our tests on eight semiconductors of Ru or Ir, HSE06's gaps were 0.3 eV wider than measured on average, and r²SCAN's were the nearer in six.", "The remaining notes are on the crystal's structure and ground state.", "r²SCAN+rVV10 can choose the wrong magnetic order, or give one to a crystal that really has none."], "structure": {"cell": {"a": 7.725, "b": 9.482, "c": 9.574, "alpha": 111.07, "beta": 97.4, "gamma": 108.16}, "sites": [["La", "2i", 0.0157, 0.6951, 0.8957], ["La", "2i", 0.1354, 0.0498, 0.7473], ["La", "2i", 0.3871, 0.1595, 0.203], ["Rh", "1a", 0, 0, 0], ["Br", "2i", 0.098, 0.3748, 0.8323], ["Br", "2i", 0.1806, 0.7237, 0.6275], ["Br", "2i", 0.2646, 0.0673, 0.4546], ["Br", "2i", 0.3904, 0.4907, 0.2864], ["Br", "2i", 0.442, 0.8241, 0.0767]], "relaxed_in": "r²SCAN+rVV10", "starting_structure": "a guess, made by putting other elements into another crystal's structure, and relaxing or resizing it with learned potentials"}, "values": {"band_gap_eV": 0.55, "gap_type": "indirect", "least_direct_gap_eV": 0.62}, "ground_state": {"method": "r²SCAN+rVV10", "program": "dft", "energy_above_hull_meV_per_atom": 38, "band_gap_eV": 0.24, "magnetic_order": "antiferromagnetic"}, "notes_on_the_results": {"notes": ["The remaining notes are on the crystal's structure and ground state.", "Each spin is spread over several atoms or lies between them. The spin density's absolute value adds up to 1.34 μB per formula unit, and the moments within atomic spheres, without their signs, to 0.40. The state that counts as parallel spins has a net moment of 1.00 μB per formula unit, though part of that state's own spin density is opposed, so that its absolute value adds up to 1.35.", "Another opposed order of its spins, which wasn't relaxed, may lie as low, and would have somewhat different moments and bands."]}, "run_times": {"this_property": ["HSE06 single point with band energies, 2 runs (34 atoms, 6 k-points, spin-polarised): 2.9 min (bands at 8 k-points) and 7.3 min (bands at 14 k-points) on 32 vCPUs (Intel Xeon).", "PBEsol+U single point (34 atoms, 4 k-points, spin-polarised): 8 s on 16 vCPUs (Intel Xeon).", "HSE06 single point (34 atoms, 6 k-points, spin-polarised): 68 min on 32 vCPUs (Intel Xeon).", "Together these used 42 vCPU-hours."]}}